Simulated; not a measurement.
{"formula": "MoMn2P12", "space_group": "C2/c", "property": "dielectric response", "method": {"name": "r²SCAN perturbation theory, at 0 K", "program": "dft"}, "notes": ["The indices and the reflectance, at normal incidence, hold well below the gap and above the vibrations, and the polarisability is by Clausius and Mossotti's relation. A single permittivity is a mean over directions, and the single index and the reflectance follow from the mean electronic permittivity. The principal indices are listed lowest first, and the birefringence is their spread.", "Tensors have x along a and y in the plane of a and b, and a Born tensor is that of the atom at its site's listed position, with a row for each direction of the field. An element's sites are numbered in the structure's order.", "The listed frequencies are harmonic, at Γ and transverse, with each degenerate set given once. Stability away from Γ wasn't calculated."], "caution": "Some of these results are doubtful; see the notes after them.", "values": {"static_permittivity": 26.1, "electronic_permittivity": 19.6, "ionic_permittivity": 6.51, "refractive_index": 4.42, "principal_refractive_indices": [4.354, 4.457, 4.462], "birefringence": 0.108, "reflectance_below_the_gap": 0.399, "electronic_polarisability_Å3_per_formula_unit": 44.6, "static_permittivity_tensor": [[26.5, 0, 0.2], [0, 25.9, 0], [0.2, 0, 25.8]], "electronic_permittivity_tensor": [[19.6, 0, 0.5], [0, 19.9, 0], [0.5, 0, 19.3]], "born_charges_e": [{"site": "Mo", "mean": -6.5, "tensor": [[-6.36, 0, -0.4], [0, -6.04, 0], [0.41, 0, -7.11]]}, {"site": "Mn", "mean": -6.72, "tensor": [[-7.1, 0.04, 0.04], [0.01, -6.65, -0.27], [0.11, 0.15, -6.4]]}, {"site": "P1", "mean": 1.98, "tensor": [[2.23, 0.14, 0.44], [-0.03, 1.85, 0.08], [-0.4, 0.08, 1.87]]}, {"site": "P2", "mean": 0.76, "tensor": [[0.78, 0.59, -0.36], [0.55, 0.97, -0.11], [0.1, -0.2, 0.53]]}, {"site": "P3", "mean": 2.02, "tensor": [[1.99, 0.12, 0.07], [-0.59, 1.84, 0.03], [-0.37, 0.02, 2.23]]}, {"site": "P4", "mean": 1.8, "tensor": [[2.15, -0.11, -0.32], [0.39, 0.95, 0.24], [-0.37, -0.34, 2.29]]}, {"site": "P5", "mean": 2.24, "tensor": [[2.31, -0.25, 0.13], [-0.29, 2.1, -0.06], [0.55, -0.04, 2.32]]}, {"site": "P6", "mean": 1.16, "tensor": [[0.82, -0.43, 0.2], [-0.39, 1.95, -0.39], [0.17, 0.16, 0.72]]}], "infrared_active_frequencies_cm-1": [158, 166, 191, 205, 207, 212, 217, 218, 231, 238, 247, 256, 261, 262, 266, 266, 276, 293, 304, 312, 314, 322, 325, 348, 358, 361, 378, 379, 388, 397, 399, 404, 410, 417, 451, 457, 465, 465, 475, 480, 518, 530], "permittivity_that_each_adds": [0.01, 0.01, 0.11, 0.01, 0.03, 0.01, 0.02, 0.0, 0.01, 0.4, 0.13, 0.04, 0.02, 0.5, 0.28, 0.03, 0.32, 0.05, 0.25, 0.06, 0.05, 0.17, 0.0, 1.36, 0.88, 0.02, 0.13, 0.21, 0.41, 0.15, 0.12, 0.03, 0.02, 0.21, 0.0, 0.09, 0.08, 0.04, 0.07, 0.0, 0.18, 0.01], "other_optical_frequencies_cm-1": [172, 176, 191, 203, 208, 211, 214, 225, 236, 246, 254, 258, 264, 283, 290, 298, 300, 318, 321, 322, 331, 352, 354, 357, 371, 376, 381, 389, 397, 399, 402, 410, 414, 427, 430, 453, 454, 463, 468, 470, 473, 506, 511, 518, 522], "highest_polar_longitudinal_frequency_cm-1": 531}, "structure": {"cell": {"a": 15.977, "b": 5.72, "c": 10.572, "beta": 115.95}, "sites": [["Mo", "4e", 0, 0.1952, 0.25], ["Mn", "8f", 0.1806, 0.3093, 0.0458], ["P", "8f", 0.0332, 0.4548, 0.9266], ["P", "8f", 0.0616, 0.1399, 0.6668], ["P", "8f", 0.1165, 0.0518, 0.5046], ["P", "8f", 0.1532, 0.325, 0.241], ["P", "8f", 0.1781, 0.3239, 0.8366], ["P", "8f", 0.2271, 0.323, 0.5751]], "relaxed_in": "r²SCAN", "starting_structure": "a calculated one from the Materials Project"}, "ground_state": {"method": "r²SCAN", "program": "dft", "energy_above_hull_meV_per_atom": 11, "magnetic_order": "none"}, "notes_on_the_results": {"notes": ["The k-mesh may be coarse for the vibrations. It wasn't refined further, since a small error in their forces would change the static permittivity by under 4%.", "The least direct gap is only 0.53 eV in r²SCAN, whose gaps are usually too narrow, so the electronic permittivity and the figures that grow with it may be too large. In our tests r²SCAN's ε∞ was 7% above measurement in GaAs, but 29% in Cu₂O, whose band edge has d states.", "Of the 6.51 that the ions add to the mean permittivity, 1.36 comes from the vibration at 348 cm⁻¹ (kinetic energy 52% P and 43% Mn) and 0.88 from that at 358 cm⁻¹ (52% P and 46% Mn). The lowest vibration that adds 0.1 or more is at 191 cm⁻¹ (53% P, 36% Mo and 10% Mn), and adds 0.11. The polar vibrations' mean frequency, weighted by what each adds and taken over inverse squares, is 315 cm⁻¹.", "The lowest optical vibration's kinetic energy is 68% P and 32% Mn, and the highest one's 78% P and 22% Mn.", "With so narrow a gap the electronic permittivity can be far off.", "The structure's symmetry forbids piezoelectricity.", "The remaining notes are on the crystal's structure and ground state.", "In r²SCAN, a gap as narrow as this crystal's is often half the real one, or less."], "on_the_method": {"known_error": "In our tests against measurements, in r²SCAN, electronic permittivities over 5, in transition metals' compounds, were typically 16% too high (12 crystals), and static ones from 20 to 40 were 16% off (20, mostly measured at room temperature)."}}, "run_times": {"this_property": ["r²SCAN DFPT Γ-point phonons, permittivity and Born charges with their ground state (30 atoms, 108 k-points, further k-points of its own for the field's response): 5.3 min on 16 vCPUs (AMD EPYC)."]}}